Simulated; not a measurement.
{"formula": "Ca2PtO4", "space_group": "Cmmm", "property": "band gap", "method": {"name": "HSE06, without phonons or spin–orbit coupling, but for the values that name the coupling", "program": "dft", "known_error": "We have no test on such crystals, and in our tests on nine compounds of Pd, Pt or Ir without moments, none an oxide, fluoride or chloride, HSE06 missed the measured gap by 0.3 eV on average, either way."}, "notes": ["If this gap lies between the filled and the empty d levels of Pt, excitations within that shell can absorb light far below it.", "HSE06's band edges were sought on its k-mesh, at points where the ground state's bands lie at or near their edges, and where its own levels pointed to a narrower gap. So a place that symmetry doesn't fix is usually taken from those bands, and is only rough.", "The change that spin–orbit coupling makes to the gap is from HSE06 made self-consistent with it.", "Coordinates of k are in the reciprocal axes of the conventional cell."], "caution": "The crystal's structure or ground state is in some doubt; see the notes after the results.", "values": {"band_gap_eV": 3.1, "gap_type": "indirect", "valence_top_at": "zone-boundary point k = (0, 0, 0.5)", "conduction_bottom_at": "near k = (0.44, 0, 0.33)", "least_direct_gap_eV": 3.43, "least_direct_gap_at": "near k = (0.28, 0, 0.4)", "band_gap_with_spin_orbit_eV": 3.17, "least_direct_gap_with_spin_orbit_eV": 3.47}, "structure": {"cell": {"a": 6.782, "b": 9.212, "c": 3.229}, "sites": [["Ca", "4e", 0.25, 0.25, 0], ["Pt", "2c", 0.5, 0, 0.5], ["O", "4g", 0.3115, 0, 0], ["O", "4j", 0, 0.2759, 0.5]], "relaxed_in": "r²SCAN", "starting_structure": "a calculated one, made by putting other elements into a structure from the Materials Project or the Crystallography Open Database and relaxing it with the learned potential PET-OMat"}, "ground_state": {"method": "r²SCAN", "program": "dft", "energy_above_hull_meV_per_atom": 6, "band_gap_eV": 1.69, "band_gap_with_spin_orbit_eV": 1.74, "magnetic_order": "none"}, "notes_on_the_results": {"notes": ["The remaining notes are on the crystal's structure and ground state.", "The crystal lies 6 meV per atom above another structure of this formula, one from OQMD in space group Pbam."]}, "run_times": {"this_property": ["HSE06 single point with band energies, 2 runs (7 atoms): 10 s (45 k-points, bands at 3 k-points) and 14 s (96 k-points, bands at 2 k-points) on 16 vCPUs (AMD EPYC).", "HSE06+SOC single point with band energies (7 atoms, 45 k-points, bands at 3 k-points): 34 s on 16 vCPUs (AMD EPYC).", "Together these used 15 vCPU-minutes."]}}